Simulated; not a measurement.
{"material": "amorphous Ta₀.₈Ga₀.₂O₂.₃ on 4H-SiC", "family": "amorphous insulators on GaN and silicon carbide", "design": {"channel": "4H-SiC", "host": "Ta", "guest": "Ga", "share": 0.2, "nitrogen": 0}, "what": "one cell of amorphous Ta₀.₈Ga₀.₂O₂.₃", "formula": "Ga6Ta24O69", "method": "Quenched from the melt with the learned potential PET-MAD, which also gave the vibrations, and relaxed with its cell in r²SCAN (our DFT code). The gap with vibrations is from one snapshot, so its difference from the gap at rest is noisy. A gap is at Γ. It passes over one filled level for every 20 anions, and up to as many empty ones that are spread over fewer than ten atoms. The optical permittivity is from r²SCAN in VASP.", "check_against_measurements": {"summary": "Barriers for holes were compared with 18 photoemission values from three groups, mostly of simple oxides on GaN. A change of insulator within one group's values was 0.63 eV off, against 1.03 eV for predicting no change, but among the metal oxides alone it was hardly better than predicting no change. Barriers for electrons failed the same check (1.6 eV off, no better than no change), and oxynitrides, the interface's own dipole and the other properties are unchecked.", "properties": {"barrier for holes": {"bar": "missed, with an error in a change of 0.63 eV, where 0.5 was allowed and predicting no change gives 1.03", "least_change_taken_as_resolved": "0.65 eV"}}, "failed": {"barrier for electrons": "an error in a change of 1.63 eV, against a bar of 0.50 and 1.60 for predicting no change"}}, "known_limit": "Against 12 measured cases on GaN and SiC, ten of this method's conduction edges were within about 0.8 eV, as often high as low. MgO's was about 3 eV too low, and that of an oxide of Al and Ti 1.5 eV too high. So a change in the barrier for electrons between insulators was no better than predicting none.", "caveats": ["By our own rule, a cell is partly crystallised if its cations' strongest Bragg peak is over half a perfect crystal's. Glassy ones have 0.15 to 0.4 of it, and some lie between.", "The hybrid's gaps of these glasses can miss those of real films by about 2 eV either way. Silica's is 9.9 eV against a measured 8.9 (Afanas'ev and Stesmans, 2000), and MgO's barriers on GaN are 2.3 eV for holes and 0.1 for electrons, against a measured 1.2 and 2.8 (Supardan and colleagues, 2019)."], "quench_ps": 13.8, "partly_crystallised": false, "density_g_cm3": 6.704, "optical_permittivity_zz": 3.867, "gap_ev": {"r2scan": 3.893, "hse06": 4.972, "dielectric_dependent_pbe0": 5.819, "dielectric_dependent_pbe0_with_vibrations": 5.569}, "cations": {"Ga": {"anions_around": 4.0, "median_bond_angstrom": 1.826}, "Ta": {"anions_around": 5.458, "median_bond_angstrom": 1.943}}, "largest_force_left_ev_angstrom": 0.038, "structure_from_learned_potential": {"lattice_angstrom": [[11.309, 0.0, 0.0], [0.0, 11.309, 0.0], [0.0, 0.0, 11.309]], "sites_fractional": [["O", 0.1119, 0.2974, 0.2748], ["Ta", 0.0226, 0.1984, 0.9544], ["Ta", 0.2009, 0.851, 0.561], ["Ta", 0.8393, 0.5808, 0.5941], ["O", 0.7711, 0.9779, 0.9233], ["O", 0.8698, 0.9268, 0.3834], ["O", 0.1027, 0.8719, 0.424], ["Ta", 0.8035, 0.2358, 0.2157], ["Ga", 0.7741, 0.8697, 0.504], ["O", 0.7336, 0.8123, 0.1109], ["O", 0.8388, 0.9136, 0.6415], ["O", 0.9563, 0.5335, 0.0819], ["Ta", 0.1949, 0.1663, 0.2019], ["Ta", 0.4873, 0.1788, 0.3542], ["O", 0.199, 0.4637, 0.133], ["O", 0.4633, 0.1875, 0.9914], ["O", 0.7734, 0.7024, 0.492], ["O", 0.6356, 0.1983, 0.2918], ["Ta", 0.4878, 0.8512, 0.4414], ["O", 0.1469, 0.8095, 0.9156], ["Ta", 0.5136, 0.6437, 0.6928], ["Ga", 0.5858, 0.3855, 0.5429], ["O", 0.5377, 0.6096, 0.8543], ["O", 0.5655, 0.0064, 0.1167], ["O", 0.0759, 0.6003, 0.8465], ["O", 0.6125, 0.7944, 0.3394], ["O", 0.6812, 0.2615, 0.5837], ["O", 0.277, 0.4841, 0.3663], ["O", 0.6848, 0.0644, 0.7343], ["Ta", 0.8425, 0.6774, 0.1087], ["O", 0.3715, 0.833, 0.3272], ["O", 0.0781, 0.0578, 0.2618], ["Ta", 0.6425, 0.6271, 0.3683], ["O", 0.0643, 0.3676, 0.9279], ["O", 0.8809, 0.4089, 0.5855], ["O", 0.4766, 0.2985, 0.4618], ["O", 0.1932, 0.2386, 0.0505], ["Ta", 0.0066, 0.9072, 0.2962], ["O", 0.7246, 0.5877, 0.018], ["O", 0.0687, 0.045, 0.0216], ["O", 0.6039, 0.3805, 0.9001], ["O", 0.3381, 0.2065, 0.28], ["Ta", 0.1492, 0.5512, 0.4673], ["O", 0.4737, 0.0277, 0.4111], ["O", 0.5268, 0.6859, 0.5134], ["O", 0.16, 0.8554, 0.1662], ["Ga", 0.5513, 0.3148, 0.0366], ["O", 0.3686, 0.8576, 0.5694], ["O", 0.1924, 0.4574, 0.6007], ["Ga", 0.2171, 0.3922, 0.991], ["O", 0.6864, 0.496, 0.475], ["O", 0.3593, 0.8645, 0.0388], ["Ta", 0.2606, 0.1125, 0.7377], ["O", 0.8679, 0.3886, 0.2619], ["O", 0.223, 0.6916, 0.4842], ["O", 0.2908, 0.0255, 0.8882], ["O", 0.8204, 0.0642, 0.1697], ["O", 0.4853, 0.4498, 0.6523], ["O", 0.5466, 0.8014, 0.7246], ["Ta", 0.009, 0.7514, 0.8211], ["O", 0.5118, 0.5505, 0.3011], ["O", 0.1936, 0.0157, 0.6208], ["O", 0.8477, 0.2058, 0.3893], ["O", 0.3088, 0.4318, 0.8691], ["O", 0.8395, 0.4688, 0.8377], ["Ta", 0.1896, 0.9283, 0.0132], ["Ta", 0.5553, 0.9705, 0.7109], ["Ta", 0.437, 0.0273, 0.0051], ["O", 0.8905, 0.6813, 0.7137], ["O", 0.6193, 0.9228, 0.5439], ["Ga", 0.3166, 0.7994, 0.1837], ["O", 0.6987, 0.2845, 0.1007], ["O", 0.7615, 0.6174, 0.2526], ["Ta", 0.8532, 0.0239, 0.7646], ["O", 0.9497, 0.2553, 0.1065], ["Ta", 0.3229, 0.4383, 0.7063], ["O", 0.3501, 0.6122, 0.7007], ["Ta", 0.682, 0.5187, 0.8735], ["O", 0.5256, 0.9663, 0.8803], ["O", 0.9476, 0.7798, 0.204], ["Ta", 0.0223, 0.4246, 0.2077], ["O", 0.1179, 0.786, 0.6805], ["O", 0.1249, 0.1684, 0.8166], ["O", 0.4245, 0.0653, 0.6892], ["O", 0.9087, 0.7317, 0.9592], ["O", 0.3067, 0.2668, 0.6904], ["O", 0.9075, 0.1422, 0.644], ["Ta", 0.8381, 0.2541, 0.5469], ["O", 0.2964, 0.0496, 0.1228], ["O", 0.345, 0.6469, 0.1535], ["O", 0.4415, 0.3944, 0.1265], ["Ta", 0.3609, 0.5032, 0.2228], ["Ta", 0.723, 0.9689, 0.0755], ["Ga", 0.9728, 0.5007, 0.9158], ["O", 0.9747, 0.9261, 0.8195], ["O", 0.8892, 0.1675, 0.8725], ["O", 0.6841, 0.567, 0.6952], ["O", 0.9949, 0.5934, 0.5261], ["O", 0.0574, 0.5364, 0.3185]]}, "structure_after_r2scan": {"lattice_angstrom": [[11.293, -0.126, 0.273], [-0.126, 11.484, -0.097], [0.273, -0.097, 11.21]], "sites_fractional": [["O", 0.1014, 0.2991, 0.2771], ["Ta", 0.0173, 0.1956, 0.9564], ["Ta", 0.2121, 0.8515, 0.5594], ["Ta", 0.8505, 0.5861, 0.6182], ["O", 0.7658, 0.9623, 0.9131], ["O", 0.8728, 0.9137, 0.3766], ["O", 0.1085, 0.8702, 0.428], ["Ta", 0.7924, 0.2461, 0.2176], ["Ga", 0.7734, 0.8518, 0.4968], ["O", 0.7577, 0.8187, 0.1279], ["O", 0.8407, 0.9135, 0.6282], ["O", 0.9541, 0.5294, 0.0804], ["Ta", 0.1873, 0.1708, 0.207], ["Ta", 0.4751, 0.1667, 0.3558], ["O", 0.1904, 0.466, 0.1337], ["O", 0.4902, 0.1842, 0.0052], ["O", 0.7783, 0.6836, 0.5012], ["O", 0.6164, 0.2005, 0.2777], ["Ta", 0.4953, 0.844, 0.432], ["O", 0.1529, 0.821, 0.9147], ["Ta", 0.5135, 0.644, 0.6927], ["Ga", 0.5752, 0.3674, 0.5512], ["O", 0.5384, 0.6109, 0.8575], ["O", 0.5633, 0.984, 0.1112], ["O", 0.0737, 0.6041, 0.8372], ["O", 0.6301, 0.7851, 0.3459], ["O", 0.6777, 0.2659, 0.6094], ["O", 0.2786, 0.4845, 0.3606], ["O", 0.6852, 0.0571, 0.7271], ["Ta", 0.8519, 0.677, 0.1189], ["O", 0.3808, 0.82, 0.3194], ["O", 0.0765, 0.0564, 0.2696], ["Ta", 0.638, 0.6108, 0.3719], ["O", 0.0569, 0.3656, 0.9203], ["O", 0.8743, 0.4152, 0.5721], ["O", 0.4712, 0.2651, 0.4836], ["O", 0.1852, 0.2408, 0.0519], ["Ta", 0.0194, 0.8979, 0.299], ["O", 0.734, 0.5993, 0.0102], ["O", 0.0637, 0.0465, 0.0268], ["O", 0.6139, 0.3876, 0.9021], ["O", 0.3241, 0.2018, 0.2947], ["Ta", 0.1543, 0.5533, 0.4707], ["O", 0.4776, 0.0134, 0.3992], ["O", 0.5263, 0.6783, 0.5123], ["O", 0.1637, 0.8635, 0.1689], ["Ga", 0.5583, 0.3237, 0.0421], ["O", 0.3799, 0.8565, 0.5712], ["O", 0.1945, 0.4576, 0.5993], ["Ga", 0.2059, 0.3903, 0.9919], ["O", 0.6523, 0.4699, 0.452], ["O", 0.3578, 0.8727, 0.0361], ["Ta", 0.2657, 0.1148, 0.7352], ["O", 0.865, 0.3912, 0.2743], ["O", 0.232, 0.6926, 0.4808], ["O", 0.2941, 0.0348, 0.8894], ["O", 0.8032, 0.0817, 0.1546], ["O", 0.4793, 0.4498, 0.6551], ["O", 0.5501, 0.7989, 0.7227], ["Ta", 0.0163, 0.7589, 0.8275], ["O", 0.5067, 0.5648, 0.2839], ["O", 0.2044, 0.016, 0.6163], ["O", 0.8209, 0.2084, 0.3918], ["O", 0.3058, 0.4343, 0.8737], ["O", 0.8464, 0.4932, 0.8086], ["Ta", 0.1913, 0.9408, 0.0127], ["Ta", 0.5532, 0.9678, 0.702], ["Ta", 0.4422, 0.0299, 0.006], ["O", 0.8884, 0.7052, 0.7244], ["O", 0.6223, 0.9169, 0.537], ["Ga", 0.3168, 0.7996, 0.1767], ["O", 0.7014, 0.32, 0.1114], ["O", 0.7624, 0.6074, 0.2528], ["Ta", 0.8537, 0.0195, 0.7542], ["O", 0.9446, 0.2619, 0.1098], ["Ta", 0.3164, 0.4415, 0.7093], ["O", 0.3491, 0.6127, 0.7075], ["Ta", 0.6821, 0.5296, 0.8712], ["O", 0.5189, 0.9673, 0.8718], ["O", 0.9638, 0.7588, 0.2169], ["Ta", 0.0188, 0.4279, 0.2126], ["O", 0.133, 0.7888, 0.6841], ["O", 0.1246, 0.1621, 0.8192], ["O", 0.4294, 0.0697, 0.6849], ["O", 0.9248, 0.7403, 0.9715], ["O", 0.3037, 0.2699, 0.6927], ["O", 0.9034, 0.149, 0.6427], ["Ta", 0.8307, 0.2587, 0.5507], ["O", 0.295, 0.0609, 0.119], ["O", 0.3356, 0.6492, 0.139], ["O", 0.4331, 0.3961, 0.1199], ["Ta", 0.3591, 0.512, 0.2131], ["Ta", 0.7254, 0.9631, 0.0719], ["Ga", 0.972, 0.5006, 0.9087], ["O", 0.9761, 0.9278, 0.8078], ["O", 0.8859, 0.157, 0.8786], ["O", 0.6796, 0.5664, 0.6886], ["O", 0.0079, 0.5992, 0.5483], ["O", 0.0555, 0.5341, 0.3299]]}, "run_times": ["r²SCAN and HSE06 on the channel's crystal in our DFT code (8 atoms): 8 s on 16 vCPUs (Intel Xeon).", "melt, quench and vibrations of the glass with PET-MAD, 6 runs (99 atoms): 1,839 to 2,091 s each on 4 vCPUs (AMD EPYC).", "r²SCAN relaxation of the glass in our DFT code, 6 runs (99 atoms): 209 to 669 s each on 16 vCPUs (AMD EPYC, Intel Xeon).", "levels of the glass in our DFT code, once with HSE06 and twice with dielectric-dependent PBE0, 6 runs (99 atoms): 285 to 848 s each on 16 vCPUs (AMD EPYC).", "melt and quench of the insulator on the channel with PET-MAD, 10 runs (279 atoms): 1,300 to 1,886 s each on 16 vCPUs (AMD EPYC).", "r²SCAN relaxation of the stack in our DFT code, 10 runs (375 atoms): 225 to 409 s each on 16 vCPUs (AMD EPYC)."]}